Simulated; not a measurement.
{"formula": "TmS", "space_group": "Fm-3m", "property": "relaxed structure and formation energy", "method": {"name": "r²SCAN", "program": "our DFT code", "known_error": "On compounds of trivalent lanthanides with 4f in the core in our tests, it missed measured volumes by 1.5% and five formation enthalpies by 0.1 eV per atom on average. Its competing phases and elements may have used one too. Put on one zero, their energies agreed within 0.13 meV per atom in nine of ten, but about one magnetic run in fifty ended in another state."}, "notes": ["A learned potential took the relaxation's first steps, and DFT finished it. No distortion of lower symmetry was looked for, except any that an order of spins or orbitals brings, so the crystal may be unstable against one.", "The hull is built from a list of measured and predicted phases of these elements, in the same method. Most of those were relaxed by a learned potential and then loosely by DFT, which in a few left the potential's cell as it was.", "The states at the Fermi level are averaged over about 0.1 eV.", "Tm is calculated as trivalent, with its 4f electrons held in the core, so their moment and levels are left out. Its PAW file is pslibrary's, regenerated with an added f projector that was set by agreement with VASP."], "values": {"formation_energy_eV_per_atom": -2.202, "energy_above_hull_meV_per_atom": 0, "band_gap_eV": 0.0, "states_at_fermi_level_per_eV_per_atom": 0.41, "unenhanced_sommerfeld_coefficient_mJ_per_K2_per_mol_of_atoms": 0.97, "density_g_per_cm3": 8.44, "volume_Å3_per_atom": 19.76, "magnetic_order_without_4f_moments": "none", "dimensions_of_bonding": 3, "is_polar": false, "nearest_neighbours_Å": {"Tm–S": 2.7}, "neighbours": {"Tm": "6 S at 2.70 Å [TmS₆ octahedron]", "S": "6 Tm at 2.70 Å"}, "shortest_distances_of_other_pairs_Å": {"Tm–Tm": 3.82}, "lowest_mixture_of_other_formulas": [{"formula": "Tm5S6", "space_group": "C2/m", "share_of_atoms": 0.5, "formation_energy_eV_per_atom": -2.342, "structure_is_from": "Alexandria"}, {"formula": "Tm6S5", "space_group": "C2/m", "share_of_atoms": 0.5, "formation_energy_eV_per_atom": -2.006, "structure_is_from": "Alexandria"}], "energy_above_that_mixture_meV_per_atom": -28}, "structure": {"cell": {"a": 5.407}, "sites": [["Tm", "4a", 0, 0, 0], ["S", "4b", 0.5, 0.5, 0.5]], "relaxed_in": "r²SCAN", "before_relaxation": {"source": "a calculated one from the Materials Project", "space_group": "Fm-3m", "cell": {"a": 5.407}, "sites": [["Tm", "4a", 0, 0, 0], ["S", "4b", 0.5, 0.5, 0.5]]}}, "notes_on_the_results": {"notes": ["The formation energy is relative to hcp Tm (with weak ferromagnetic 5d moments in r²SCAN; another order or stacking of that metal may lie slightly lower) and orthorhombic S₈.", "Learned potentials relaxed some other structures of this formula and put them higher, and DFT didn't calculate them. The nearest is in space group P6_3/mmc, and is estimated to lie about 120 meV per atom higher.", "The relaxed crystal is itself among the listed phases, one from the Materials Project, and the Materials Project or the COD lists a sample in its space group.", "Formation energies here have false steps from one lanthanide to the next. The energy above the hull mostly cancels these steps. These calculations overstate the lanthanides' contraction. In our r²SCAN tests against measured cells, insulators' volumes were typically 2% too large with Pr or Nd and 1 to 2% too small with Dy to Tm, against 0.5% too large with Y, La or Lu.", "No lower state came from starting with parallel spins.", "In r²SCAN the crystal came out without moments, but a metal with much Tm can have a lower state with weak 5d moments, as the element has. Its formation energy, and any height above the hull, would then be slightly too high."]}, "run_times": {"relaxation_and_ground_state": ["The learned potential PET-OMat, first guess at the structure, which DFT may not use (2 atoms): 8 s on 4 vCPUs (AMD EPYC).", "Our DFT code, r²SCAN single point, 4 runs (2 atoms): from 4 s (6×6×6 k-mesh, spin-polarised) to 6 s (11×11×11 k-mesh, spin-polarised, light settings) on 4 vCPUs (AMD EPYC), summing to 19 s.", "Our DFT code, r²SCAN relaxation, 2 runs (2 atoms): 9 s (13×13×13 k-mesh, 4 steps) and 9 s (17×17×17 k-mesh, 5 steps) on 4 vCPUs.", "Our DFT code, r²SCAN single point with band energies (2 atoms, 10×10×10 k-mesh, bands at 177 k-points): 8 s on 4 vCPUs (Intel Xeon).", "Together these used 3.5 vCPU-minutes."]}}